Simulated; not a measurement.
{"formula": "Y3Sc", "space_group": "Imm2", "property": "magnetic moments under pressure", "method": {"name": "r²SCAN, from cells of slightly less and more volume with the shape and atoms relaxed, at 0 K", "program": "dft", "known_error": "In our tests of r²SCAN on three strongly magnetic metals, the net moment's fall with pressure was within 12% of the measured one in two of them, but three times too small in YFe₂, and in 29 crystals whose d ln m/d ln V was 1 or more, another meta-GGA found no magnetic order in half, and typically differed by a factor of two in the rest."}, "notes": ["The remaining notes are on the crystal's structure and ground state.", "r²SCAN can give a metal moments that are too large, or that the real one lacks, and can choose the wrong order."], "caution": "The crystal's structure or ground state is in some doubt; see the notes after the results.", "values": {"log_moment_slope_with_log_volume": 0.56, "hydrostatic_bulk_modulus_GPa": 42.9}, "structure": {"cell": {"a": 3.566, "b": 11.485, "c": 6.151}, "sites": [["Y", "2a", 0, 0, 0], ["Y", "4d", 0, 0.2447, 0.3401], ["Sc", "2b", 0, 0.5, 0.0091]], "relaxed_in": "r²SCAN", "starting_structure": "a calculated one from the Alexandria database"}, "ground_state": {"method": "r²SCAN", "program": "dft", "energy_above_hull_meV_per_atom": 35, "magnetic_order": "ferromagnetic"}, "notes_on_the_results": {"notes": ["With 2% less and more volume (steps of 0.02 in ln V), and the shape and atoms relaxed, in the same magnetic order, the pressure changes by +0.88 and −0.84 GPa, which is a bulk modulus of 42.9 GPa. Each 1% of volume changes a by 0.31%, b by 0.39% and c by 0.30%.", "The integral of the spin density's size, which is 0.70 μB per atom, changes by −1.26% when squeezed and by +0.99% when stretched, so d ln m/d ln V is 0.56. The net moment changes by −0.033 and +0.026 μB per formula unit.", "The remaining notes are on the crystal's structure and ground state.", "Another structure of this formula, one built by analogy with a form of Ho₃Sc, in space group P6_3/mmc, lies 12 meV per atom below the crystal."]}, "run_times": {"this_property": ["r²SCAN relaxation in a fixed cell, 8 runs (4 atoms, 1,728 k-points, spin-polarised): from 39 s (1 step) to 85 s (3 steps) on 16 vCPUs (AMD EPYC), summing to 7.5 min."]}}